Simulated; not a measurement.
{"formula": "BaNb2O3(PO4)2", "space_group": "R-3c", "property": "shifts of the vibrations at Γ with pressure", "method": {"name": "harmonic modes at Γ, from force constants by perturbation theory in r²SCAN, in cells with 2% less and more volume, with the shape and atoms relaxed", "program": "The DFT code, with our own scripts for the modes and their slopes", "known_error": "In our tests on 14 insulators without moments, half of 62 measured slopes, all under 10 cm⁻¹ per GPa, were met within 0.4, and nine in ten within 1.1."}, "notes": ["A Grüneisen parameter is −d ln ν/d ln V, and a slope is that times the frequency over the bulk modulus, both at zero pressure and 0 K.", "Under 50 cm⁻¹ neither a Grüneisen parameter nor a slope counts as a value, since a small error in the forces can change them much.", "In our tests, two codes' Grüneisen parameters differed by up to 0.15 for lines above 170 cm⁻¹, and mostly by up to 0.4 for those from 90 to 150, and none under 90 was compared. For a line near 90 cm⁻¹ that pressure softens fast, they were −5.9 and −4.4.", "Polar modes are taken at their transverse frequencies.", "The remaining notes are on the crystal's structure and ground state.", "In a wide-gap oxide of Ti, V, Nb, Ta, Mo or W, the gap in r²SCAN is typically 0 to 15% below the measured edge of absorption, by our tests."], "structure": {"cell": {"a": 5.089, "c": 59.069}, "sites": [["Ba", "6b", 0, 0, 0], ["Nb", "12c", 0, 0, 0.0656], ["P", "12c", 0, 0, 0.2009], ["O", "12c", 0, 0, 0.1754], ["O", "18e", 0.3856, 0, 0.25], ["O", "36f", 0.0138, 0.4339, 0.3765]], "relaxed_in": "r²SCAN", "starting_structure": "a calculated one from the Materials Cloud three-dimensional crystals database, as copied in the data set Massive Atomic Diversity"}, "values": {"highest_mode_slope_cm-1_per_GPa": 4.3, "highest_mode_gruneisen_parameter": 0.17, "least_gruneisen_parameter_of_modes_from_50_cm-1": -0.32, "modes": [{"frequency_cm-1": 45, "symmetry": "Eg", "allowed_in": "Raman", "gruneisen_parameter": null, "slope_cm-1_per_GPa": null, "kinetic_energy_and_motion": "Nb 54%, O 34%"}, {"frequency_cm-1": 49, "symmetry": "Eu", "allowed_in": "infrared", "gruneisen_parameter": null, "slope_cm-1_per_GPa": null, "kinetic_energy_and_motion": "Ba 79%, O 16%"}, {"frequency_cm-1": 64, "symmetry": "A2g", "allowed_in": "neither Raman nor infrared", "gruneisen_parameter": 2.0, "slope_cm-1_per_GPa": 2.7, "kinetic_energy_and_motion": "Nb 45%, O 40%, P 15%"}, {"frequency_cm-1": 64, "symmetry": "Eu", "allowed_in": "infrared", "gruneisen_parameter": 5.2, "slope_cm-1_per_GPa": 7.2, "kinetic_energy_and_motion": "Ba 73%, Nb 19%"}, {"frequency_cm-1": 80, "symmetry": "Eu", "allowed_in": "infrared", "gruneisen_parameter": 6.7, "slope_cm-1_per_GPa": 11.5, "kinetic_energy_and_motion": "O 65%, Ba 20%"}, {"frequency_cm-1": 98, "symmetry": "Eg", "allowed_in": "Raman", "gruneisen_parameter": 3.6, "slope_cm-1_per_GPa": 7.7, "kinetic_energy_and_motion": "O 77%"}, {"frequency_cm-1": 104, "symmetry": "A2u", "allowed_in": "infrared", "gruneisen_parameter": 3.3, "slope_cm-1_per_GPa": 7.3, "kinetic_energy_and_motion": "Ba 72%, O 20%"}, {"frequency_cm-1": 105, "symmetry": "A1u", "allowed_in": "neither Raman nor infrared", "gruneisen_parameter": 1.0, "slope_cm-1_per_GPa": 2.3, "kinetic_energy_and_motion": "Ba 76%"}, {"frequency_cm-1": 134, "symmetry": "Eu", "allowed_in": "infrared", "gruneisen_parameter": 2.0, "slope_cm-1_per_GPa": 5.8, "kinetic_energy_and_motion": "O 88%; turns PO₄ groups"}, {"frequency_cm-1": 142, "symmetry": "Eg", "allowed_in": "Raman", "gruneisen_parameter": 1.9, "slope_cm-1_per_GPa": 5.7, "kinetic_energy_and_motion": "O 76%, Nb 15%"}, {"frequency_cm-1": 156, "symmetry": "A1g", "allowed_in": "Raman", "gruneisen_parameter": 1.8, "slope_cm-1_per_GPa": 6.2, "kinetic_energy_and_motion": "O 64%, P 21%"}, {"frequency_cm-1": 158, "symmetry": "Eu", "allowed_in": "infrared", "gruneisen_parameter": 1.9, "slope_cm-1_per_GPa": 6.5, "kinetic_energy_and_motion": "O 72%, Nb 21%"}, {"frequency_cm-1": 176, "symmetry": "A1u", "allowed_in": "neither Raman nor infrared", "gruneisen_parameter": 2.09, "slope_cm-1_per_GPa": 7.9, "kinetic_energy_and_motion": "O 54%, Ba 22%, P 16%"}, {"frequency_cm-1": 180, "symmetry": "Eg", "allowed_in": "Raman", "gruneisen_parameter": 1.17, "slope_cm-1_per_GPa": 4.5, "kinetic_energy_and_motion": "O 65%, Nb 35%"}, {"frequency_cm-1": 186, "symmetry": "Eu", "allowed_in": "infrared", "gruneisen_parameter": 1.61, "slope_cm-1_per_GPa": 6.5, "kinetic_energy_and_motion": "O 76%"}, {"frequency_cm-1": 186, "symmetry": "A2u", "allowed_in": "infrared", "gruneisen_parameter": 1.95, "slope_cm-1_per_GPa": 7.8, "kinetic_energy_and_motion": "O 85%; turns PO₄ groups"}, {"frequency_cm-1": 189, "symmetry": "A2g", "allowed_in": "neither Raman nor infrared", "gruneisen_parameter": 2.15, "slope_cm-1_per_GPa": 8.8, "kinetic_energy_and_motion": "O 90%; turns PO₄ groups"}, {"frequency_cm-1": 197, "symmetry": "Eu", "allowed_in": "infrared", "gruneisen_parameter": 0.36, "slope_cm-1_per_GPa": 1.6, "kinetic_energy_and_motion": "O 74%, Nb 20%"}, {"frequency_cm-1": 205, "symmetry": "A1g", "allowed_in": "Raman", "gruneisen_parameter": 1.19, "slope_cm-1_per_GPa": 5.3, "kinetic_energy_and_motion": "O 78%, Nb 22%; turns PO₄ groups"}, {"frequency_cm-1": 206, "symmetry": "A1u", "allowed_in": "neither Raman nor infrared", "gruneisen_parameter": 1.09, "slope_cm-1_per_GPa": 4.8, "kinetic_energy_and_motion": "O 74%, Nb 24%"}, {"frequency_cm-1": 214, "symmetry": "Eg", "allowed_in": "Raman", "gruneisen_parameter": 0.9, "slope_cm-1_per_GPa": 4.2, "kinetic_energy_and_motion": "O 88%"}, {"frequency_cm-1": 227, "symmetry": "Eg", "allowed_in": "Raman", "gruneisen_parameter": 1.71, "slope_cm-1_per_GPa": 8.4, "kinetic_energy_and_motion": "O 86%"}, {"frequency_cm-1": 266, "symmetry": "Eu", "allowed_in": "infrared", "gruneisen_parameter": -0.23, "slope_cm-1_per_GPa": -1.3, "kinetic_energy_and_motion": "O 63%, Nb 34%"}, {"frequency_cm-1": 273, "symmetry": "Eg", "allowed_in": "Raman", "gruneisen_parameter": 0.11, "slope_cm-1_per_GPa": 0.7, "kinetic_energy_and_motion": "O 62%, Nb 33%"}, {"frequency_cm-1": 317, "symmetry": "A2u", "allowed_in": "infrared", "gruneisen_parameter": 1.24, "slope_cm-1_per_GPa": 8.5, "kinetic_energy_and_motion": "O 53%, Nb 36%"}, {"frequency_cm-1": 318, "symmetry": "A1g", "allowed_in": "Raman", "gruneisen_parameter": 2.4, "slope_cm-1_per_GPa": 16.5, "kinetic_energy_and_motion": "O 83%"}, {"frequency_cm-1": 319, "symmetry": "A1u", "allowed_in": "neither Raman nor infrared", "gruneisen_parameter": 2.34, "slope_cm-1_per_GPa": 16.1, "kinetic_energy_and_motion": "O 82%"}, {"frequency_cm-1": 342, "symmetry": "A2g", "allowed_in": "neither Raman nor infrared", "gruneisen_parameter": 0.45, "slope_cm-1_per_GPa": 3.3, "kinetic_energy_and_motion": "O 75%, P 18%"}, {"frequency_cm-1": 365, "symmetry": "A2u", "allowed_in": "infrared", "gruneisen_parameter": -0.32, "slope_cm-1_per_GPa": -2.6, "kinetic_energy_and_motion": "O 84%"}, {"frequency_cm-1": 388, "symmetry": "Eu", "allowed_in": "infrared", "gruneisen_parameter": 0.6, "slope_cm-1_per_GPa": 5.0, "kinetic_energy_and_motion": "O 82%, Nb 16%; bends PO₄ groups"}, {"frequency_cm-1": 392, "symmetry": "Eg", "allowed_in": "Raman", "gruneisen_parameter": 0.67, "slope_cm-1_per_GPa": 5.7, "kinetic_energy_and_motion": "O 83%, Nb 16%; bends PO₄ groups"}, {"frequency_cm-1": 405, "symmetry": "Eu", "allowed_in": "infrared", "gruneisen_parameter": 0.33, "slope_cm-1_per_GPa": 2.9, "kinetic_energy_and_motion": "O 98%; bends PO₄ groups"}, {"frequency_cm-1": 407, "symmetry": "A2g", "allowed_in": "neither Raman nor infrared", "gruneisen_parameter": 0.15, "slope_cm-1_per_GPa": 1.3, "kinetic_energy_and_motion": "O 60%, Nb 33%"}, {"frequency_cm-1": 408, "symmetry": "Eg", "allowed_in": "Raman", "gruneisen_parameter": 0.39, "slope_cm-1_per_GPa": 3.4, "kinetic_energy_and_motion": "O 99%; bends PO₄ groups"}, {"frequency_cm-1": 446, "symmetry": "A1g", "allowed_in": "Raman", "gruneisen_parameter": 0.92, "slope_cm-1_per_GPa": 8.9, "kinetic_energy_and_motion": "Nb 55%, O 35%"}, {"frequency_cm-1": 446, "symmetry": "A1u", "allowed_in": "neither Raman nor infrared", "gruneisen_parameter": 0.92, "slope_cm-1_per_GPa": 8.8, "kinetic_energy_and_motion": "Nb 55%, O 35%"}, {"frequency_cm-1": 464, "symmetry": "Eu", "allowed_in": "infrared", "gruneisen_parameter": 0.85, "slope_cm-1_per_GPa": 8.6, "kinetic_energy_and_motion": "O 82%, Nb 18%"}, {"frequency_cm-1": 464, "symmetry": "Eg", "allowed_in": "Raman", "gruneisen_parameter": 0.85, "slope_cm-1_per_GPa": 8.5, "kinetic_energy_and_motion": "O 82%, Nb 17%"}, {"frequency_cm-1": 523, "symmetry": "A2u", "allowed_in": "infrared", "gruneisen_parameter": 0.04, "slope_cm-1_per_GPa": 0.5, "kinetic_energy_and_motion": "O 75%, P 25%; bends PO₄ groups"}, {"frequency_cm-1": 549, "symmetry": "A2g", "allowed_in": "neither Raman nor infrared", "gruneisen_parameter": 0.19, "slope_cm-1_per_GPa": 2.2, "kinetic_energy_and_motion": "O 86%; bends PO₄ groups"}, {"frequency_cm-1": 555, "symmetry": "A1u", "allowed_in": "neither Raman nor infrared", "gruneisen_parameter": 0.26, "slope_cm-1_per_GPa": 3.1, "kinetic_energy_and_motion": "O 84%; bends PO₄ groups"}, {"frequency_cm-1": 556, "symmetry": "A1g", "allowed_in": "Raman", "gruneisen_parameter": 0.26, "slope_cm-1_per_GPa": 3.1, "kinetic_energy_and_motion": "O 84%; bends PO₄ groups"}, {"frequency_cm-1": 564, "symmetry": "Eu", "allowed_in": "infrared", "gruneisen_parameter": 0.56, "slope_cm-1_per_GPa": 6.8, "kinetic_energy_and_motion": "O 97%; stretches Nb–O"}, {"frequency_cm-1": 564, "symmetry": "Eg", "allowed_in": "Raman", "gruneisen_parameter": 0.56, "slope_cm-1_per_GPa": 6.8, "kinetic_energy_and_motion": "O 97%; stretches Nb–O"}, {"frequency_cm-1": 597, "symmetry": "Eu", "allowed_in": "infrared", "gruneisen_parameter": 0.2, "slope_cm-1_per_GPa": 2.6, "kinetic_energy_and_motion": "O 62%, P 37%; bends PO₄ groups"}, {"frequency_cm-1": 598, "symmetry": "Eu", "allowed_in": "infrared", "gruneisen_parameter": 0.23, "slope_cm-1_per_GPa": 3.0, "kinetic_energy_and_motion": "O 61%, P 36%; bends PO₄ groups"}, {"frequency_cm-1": 599, "symmetry": "Eg", "allowed_in": "Raman", "gruneisen_parameter": 0.22, "slope_cm-1_per_GPa": 2.8, "kinetic_energy_and_motion": "O 63%, P 36%; bends PO₄ groups"}, {"frequency_cm-1": 600, "symmetry": "Eg", "allowed_in": "Raman", "gruneisen_parameter": 0.24, "slope_cm-1_per_GPa": 3.1, "kinetic_energy_and_motion": "O 62%, P 35%; bends PO₄ groups"}, {"frequency_cm-1": 910, "symmetry": "A2u", "allowed_in": "infrared", "gruneisen_parameter": -0.1, "slope_cm-1_per_GPa": -2.0, "kinetic_energy_and_motion": "O 91%; stretches Nb–O"}, {"frequency_cm-1": 946, "symmetry": "Eu", "allowed_in": "infrared", "gruneisen_parameter": 0.33, "slope_cm-1_per_GPa": 6.7, "kinetic_energy_and_motion": "O 63%, P 37%; stretches P–O antisymmetrically"}, {"frequency_cm-1": 946, "symmetry": "Eg", "allowed_in": "Raman", "gruneisen_parameter": 0.33, "slope_cm-1_per_GPa": 6.7, "kinetic_energy_and_motion": "O 63%, P 37%; stretches P–O antisymmetrically"}, {"frequency_cm-1": 947, "symmetry": "Eu", "allowed_in": "infrared", "gruneisen_parameter": 0.31, "slope_cm-1_per_GPa": 6.3, "kinetic_energy_and_motion": "O 62%, P 37%; stretches P–O antisymmetrically"}, {"frequency_cm-1": 947, "symmetry": "Eg", "allowed_in": "Raman", "gruneisen_parameter": 0.31, "slope_cm-1_per_GPa": 6.3, "kinetic_energy_and_motion": "O 62%, P 37%; stretches P–O antisymmetrically"}, {"frequency_cm-1": 989, "symmetry": "A2g", "allowed_in": "neither Raman nor infrared", "gruneisen_parameter": -0.13, "slope_cm-1_per_GPa": -2.8, "kinetic_energy_and_motion": "O 92%; stretches Nb–O"}, {"frequency_cm-1": 1026, "symmetry": "A1g", "allowed_in": "Raman", "gruneisen_parameter": 0.08, "slope_cm-1_per_GPa": 1.9, "kinetic_energy_and_motion": "O 99%; stretches P–O symmetrically"}, {"frequency_cm-1": 1026, "symmetry": "A1u", "allowed_in": "neither Raman nor infrared", "gruneisen_parameter": 0.08, "slope_cm-1_per_GPa": 1.9, "kinetic_energy_and_motion": "O 99%; stretches P–O symmetrically"}, {"frequency_cm-1": 1031, "symmetry": "A2g", "allowed_in": "neither Raman nor infrared", "gruneisen_parameter": 0.05, "slope_cm-1_per_GPa": 1.0, "kinetic_energy_and_motion": "O 100%; stretches P–O symmetrically"}, {"frequency_cm-1": 1031, "symmetry": "A2u", "allowed_in": "infrared", "gruneisen_parameter": 0.03, "slope_cm-1_per_GPa": 0.8, "kinetic_energy_and_motion": "O 100%; stretches P–O symmetrically"}, {"frequency_cm-1": 1131, "symmetry": "A2u", "allowed_in": "infrared", "gruneisen_parameter": 0.14, "slope_cm-1_per_GPa": 3.4, "kinetic_energy_and_motion": "O 61%, P 38%; stretches P–O antisymmetrically"}, {"frequency_cm-1": 1189, "symmetry": "A1g", "allowed_in": "Raman", "gruneisen_parameter": 0.16, "slope_cm-1_per_GPa": 4.2, "kinetic_energy_and_motion": "O 57%, P 43%; stretches P–O antisymmetrically"}, {"frequency_cm-1": 1189, "symmetry": "A2g", "allowed_in": "neither Raman nor infrared", "gruneisen_parameter": 0.16, "slope_cm-1_per_GPa": 4.2, "kinetic_energy_and_motion": "O 57%, P 43%; stretches P–O antisymmetrically"}, {"frequency_cm-1": 1191, "symmetry": "A1u", "allowed_in": "neither Raman nor infrared", "gruneisen_parameter": 0.17, "slope_cm-1_per_GPa": 4.3, "kinetic_energy_and_motion": "O 58%, P 42%; stretches P–O antisymmetrically"}], "bulk_modulus_GPa": 46, "percent_change_of_axes_for_1_percent_of_volume": {"a": 0.38, "c": 0.24}}, "ground_state": {"method": "r²SCAN", "program": "dft", "energy_above_hull_meV_per_atom": 0, "magnetic_order": "none"}, "notes_on_the_results": {"notes": ["A separate calculation of its harmonic spectrum, by frozen waves, found no imaginary mode at its own wavevectors."]}, "run_times": {"this_property": ["r²SCAN relaxation in a fixed cell, 5 runs (32 atoms, 121 k-points): from 13 s (2 steps) to 28 s (5 steps) on 16 vCPUs (AMD EPYC), summing to 98 s.", "r²SCAN DFPT Γ-point phonons with their ground state, 3 runs (32 atoms, 25 k-points): 34 to 73 s each on 16 vCPUs, summing to 2.6 min.", "Together these used 68 vCPU-minutes."]}}